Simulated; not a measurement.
{"formula": "Pd5AuAs2", "space_group": "Immm", "property": "relaxed structure and formation energy", "method": {"name": "r²SCAN", "program": "dft", "known_error": "On compounds other than oxides and halides in our tests, it missed measured formation enthalpies by 0.06 eV per atom and volumes by 1.6% on average. Its competing phases and elements may have used any of our builds. Put on one zero, their energies agreed within 0.13 meV per atom in nine of ten, but about one magnetic run in fifty ended in another state."}, "notes": ["A learned potential took the relaxation's first steps, and DFT finished it. No distortion of lower symmetry was looked for, except any that an order of spins or orbitals brings, so the crystal may be unstable against one.", "The values with spin–orbit coupling rest on a further run, with no atom moved. All the others leave it out.", "The hull is built from a list of measured and predicted phases of these elements, in the same method. Most of those were relaxed by a learned potential and then loosely by DFT, which in a few left the potential's cell as it was.", "In our tests the cohesive energies of 22 transition metals missed by 0.4 eV per atom on average, and a compound carries its elements' errors in proportion.", "The states at the Fermi level are averaged over about 0.1 eV.", "A label such as Pd1 counts that element's sites, in the structure's order.", "The formation energy is relative to fcc Pd (ferromagnetic in r²SCAN, unlike the real metal; the moments lower that metal by about 10 meV per Pd atom), fcc Au and black As (not its usual form).", "Our list of phases has no other structure of this formula, so none was compared."], "caution": "Some of these results are doubtful; see the notes after them.", "values": {"formation_energy_eV_per_atom": -0.288, "energy_above_hull_meV_per_atom": 42, "cohesive_energy_eV_per_atom": 4.0, "band_gap_eV": 0.0, "states_at_fermi_level_per_eV_per_atom": 0.41, "unenhanced_sommerfeld_coefficient_mJ_per_K2_per_mol_of_atoms": 0.98, "density_g_per_cm3": 11.06, "volume_Å3_per_atom": 16.5, "magnetic_order": "none", "formation_energy_with_spin_orbit_eV_per_atom": -0.283, "band_gap_with_spin_orbit_eV": 0.0, "states_at_fermi_level_with_spin_orbit_per_eV_per_atom": 0.42, "dimensions_of_bonding": 3, "is_polar": false, "nearest_neighbours_Å": {"Pd–As": 2.46, "Pd–Au": 2.85}, "neighbours": {"Pd1": "2 As at 2.46 Å (180° apart), 8 Pd at 2.85 Å and 2 Au at 3.00 Å", "Pd2": "3 As (1 at 2.46 and 2 at 2.53 Å), 2 Au at 2.85 Å and 4 Pd (2 at 2.85, 1 at 2.99 and 1 at 3.00 Å)", "Au": "10 Pd (8 at 2.85 and 2 at 3.00 Å)", "As": "7 Pd (3 at 2.46 and 4 at 2.53 Å)"}, "shortest_distances_of_other_pairs_Å": {"Au–Au": 3.67}, "lowest_mixture_of_other_formulas": [{"formula": "Pd5As2", "space_group": "P6_3", "share_of_atoms": 0.547, "formation_energy_eV_per_atom": -0.376, "structure_is_by_analogy": true}, {"formula": "Pd7As3", "space_group": "R-3", "share_of_atoms": 0.312, "formation_energy_eV_per_atom": -0.376, "structure_is_by_analogy": true}, {"formula": "PdAu8", "space_group": "I4/mmm", "share_of_atoms": 0.141, "formation_energy_eV_per_atom": -0.044, "structure_is_from": "OQMD"}], "energy_above_that_mixture_meV_per_atom": 42}, "structure": {"cell": {"a": 3.668, "b": 5.991, "c": 12.011}, "sites": [["Pd", "2a", 0, 0, 0], ["Pd", "8l", 0, 0.2495, 0.368], ["Au", "2d", 0.5, 0, 0.5], ["As", "4i", 0, 0, 0.205]], "relaxed_in": "r²SCAN", "before_relaxation": {"source": "a calculated one from the Alexandria database", "space_group": "Immm", "cell": {"a": 3.291, "b": 7.126, "c": 11.381}, "sites": [["Pd", "2a", 0, 0, 0], ["Pd", "8l", 0, 0.2477, 0.3631], ["Au", "2d", 0.5, 0, 0.5], ["As", "4i", 0, 0, 0.2137]]}}, "notes_on_the_results": {"notes": ["The crystal's relaxation moved far from the starting structure.", "Through its 2 As, Pd1 shares corners with 12 Pd (Pd–As–Pd 70 to 143°). Through its 3 As, Pd2 shares edges with 3 Pd, and corners with 12 Pd (Pd–As–Pd 70 to 143°). That count leaves out Au.", "No lower state came from starting with parallel spins."]}, "run_times": {"relaxation_and_ground_state": ["The learned potential PET-MAD, first guess at the structure, which DFT may not use (8 atoms): 14 s on 4 vCPUs (AMD EPYC).", "r²SCAN single point, 5 runs (8 atoms): from 13 s (240 k-points, light settings) to 26 s (648 k-points) on 4 vCPUs (AMD EPYC), summing to 94 s.", "r²SCAN relaxation, 3 runs (8 atoms): from 9 s (288 k-points, 2 steps) to 17 s (288 k-points, 10 steps) on 16 vCPUs (AMD EPYC), summing to 40 s.", "r²SCAN single point with band energies (8 atoms, 432 k-points, bands at 249 k-points): 11 s on 16 vCPUs (AMD EPYC).", "r²SCAN single point with density of states (8 atoms, 135 k-points, 1,080-point k-mesh for the density of states): 23 s on 4 vCPUs (AMD EPYC).", "r²SCAN+SOC single point with density of states (8 atoms, 135 k-points, 1,080-point k-mesh for the density of states): 21 s on 16 vCPUs (AMD EPYC).", "Together these used 28 vCPU-minutes."]}}